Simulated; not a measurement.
{"formula": "BaPdF5", "space_group": "C2/c", "property": "Bader charges", "method": {"name": "r²SCAN, with Bader's analysis of the density", "program": "our DFT code", "known_error": "In our tests on over 100 crystals, our DFT code's and VASP's mean charges of an element differed by 0.01 e in the median, and by about 0.3 e at most, in perchlorates, where our DFT code's match a calculation with all the electrons."}, "notes": ["A Bader charge is not an oxidation state: in a salt it's usually smaller, and in an alloy it also counts how the atoms share the space.", "Our own script averages the atoms' charges, and gives any maximum of the density on a bond between two like atoms of a non-metal or metalloid to those atoms.", "The remaining notes are on the crystal's structure and ground state.", "r²SCAN can choose the wrong magnetic order, or give one to a crystal that really has none."], "caution": "The crystal's structure or ground state is in some doubt; see the notes after the results.", "structure": {"cell": {"a": 8.853, "b": 5.747, "c": 8.896, "beta": 114.31}, "sites": [["Ba", "4e", 0, 0.4901, 0.25], ["Pd", "4a", 0, 0, 0], ["F", "4e", 0, 0.9824, 0.25], ["F", "8f", 0.1242, 0.2919, 0.5508], ["F", "8f", 0.1924, 0.194, 0.1148]], "relaxed_in": "r²SCAN", "starting_structure": "a calculated one from the Alexandria database"}, "values": {"mean_charges_e": {"Ba": 1.77, "Pd": 1.55, "F": -0.66}, "mean_basin_volumes_Å3": {"Ba": 23.2, "Pd": 12.4, "F": 13.5}}, "ground_state": {"method": "r²SCAN", "program": "our DFT code", "energy_above_hull_meV_per_atom": 15, "magnetic_order": "antiferromagnetic"}, "notes_on_the_results": {"notes": ["The remaining notes are on the crystal's structure and ground state.", "Another structure of this formula, one built by analogy with a form of HgPdF₅, in space group P-1, lies 13 meV per atom below the crystal.", "Without a U, the gap in r²SCAN of a compound with moments on an open d shell can be several times too narrow."]}, "run_times": {"this_property": ["Our DFT code, r²SCAN single point with Bader charges (14 atoms, 192 k-points, spin-polarised): 27 s on 16 vCPUs (AMD EPYC)."]}}